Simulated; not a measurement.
{"formula": "Cs2RbIrCl6", "space_group": "Fm-3m", "property": "refractive index and optical absorption", "method": {"name": "r²SCAN+rVV10 by independent particles, moved to HSE06's gap, without excitons, local fields, phonons or spin–orbit coupling", "program": "dft", "known_error": "In our tests on 54 crystals with direct gaps over 1.2 eV, it missed the refractive index measured below the gap by 3% on average, while Abbe numbers were about a quarter too high, and absorption near the edge was often only half the measured."}, "notes": ["If p, d or f levels of Ir form a band edge, spin–orbit coupling mixes them, which can brighten a weak or forbidden transition, though not one that parity forbids.", "If this gap lies between the filled and the empty d levels of Ir, excitations within that shell can absorb light far below it.", "The onsets share the error of HSE06's gap. We have no test on such crystals, and in our tests on nine compounds of Pd, Pt or Ir without moments, none an oxide, fluoride or chloride, HSE06 missed the measured gap by 0.3 eV on average, either way.", "The remaining notes are on the crystal's structure and ground state.", "In our tests on compounds of Rh, Ir, Pd, Pt or Au with oxygen or a halogen, the gap in r²SCAN+rVV10 was typically 30 to 50% narrower than HSE06's, which may itself be too wide.", "With spin–orbit coupling a gap in r²SCAN+rVV10 is usually too narrow, so it needn't be nearer the real one than the gap without."], "caution": "Some of these results are doubtful; see the notes after them.", "structure": {"cell": {"a": 10.725}, "sites": [["Cs", "8c", 0.25, 0.25, 0.25], ["Rb", "4a", 0, 0, 0], ["Ir", "4b", 0.5, 0.5, 0.5], ["Cl", "24e", 0.2812, 0, 0]], "relaxed_in": "r²SCAN+rVV10", "starting_structure": "a calculated one from the Alexandria database"}, "values": {"refractive_index_at_long_wavelengths": 1.76, "electronic_permittivity": 3.08, "refractive_index_at_589_nm": 1.78, "abbe_number": 37, "onset_of_direct_absorption_at_1_per_μm_eV": 5.7, "onset_above_band_gap_eV": 2.05, "onset_of_direct_absorption_at_10_per_μm_eV": 5.9, "direct_absorption_at_589_nm_per_μm": 0, "efficiency_of_an_ideal_solar_cell_0.5_μm_thick_by_direct_absorption_percent": 0.0}, "ground_state": {"method": "r²SCAN+rVV10", "program": "dft", "energy_above_hull_meV_per_atom": 8, "magnetic_order": "none"}, "notes_on_the_results": {"notes": ["Every transition is moved up by 1.20 eV, which makes the least direct gap 3.65 eV, as in HSE06. That is also its band gap.", "The transition across r²SCAN+rVV10's least direct gap, at X, is forbidden or nearly so: its Kane energy 2|p|²/m is under 0.01 eV. The first transition at that point whose mean Kane energy is 1 eV or more lies 2.07 eV higher.", "Direct absorption that is under 1 per μm, but can still matter in a thick piece, begins at the least direct gap of 3.65 eV.", "Up to 11 eV, the mean ε₂, smoothed by 0.1 eV, has peaks of 4.7 at 6.1 eV, 6.5 at 7.7 eV and 3.3 at 9.4 eV.", "Spin–orbit coupling, which is left out, narrows the least direct gap by 0.21 eV, and may move the onsets by as much."]}, "run_times": {"this_property": ["HSE06 single point with band energies (10 atoms, 3×3×3 k-mesh, bands at 3 k-points): 6 s on 16 vCPUs (AMD EPYC).", "r²SCAN+rVV10 single point with independent-particle optics (10 atoms, 4×4×4 k-mesh, 103 bands, k·p interpolation between the k-points): 33 s on 4 vCPUs (Intel Xeon).", "r²SCAN+rVV10 single point with independent-particle optics (10 atoms, 4×4×4 k-mesh, 1 k-point for the optics, 25 empty bands): 24 s on 4 vCPUs (Intel Xeon).", "Together these used 5.4 vCPU-minutes."]}}